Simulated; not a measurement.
{"formula": "Y2NiGaGe5", "space_group": "Amm2", "property": "Bader charges", "method": {"name": "r²SCAN, with Bader's analysis of the density", "program": "our DFT code", "known_error": "In our tests on over 100 crystals, our DFT code's and VASP's mean charges of an element differed by 0.01 e in the median, and by about 0.3 e at most, in perchlorates, where our DFT code's match a calculation with all the electrons."}, "notes": ["Sites are numbered by element in the order of the structure's list, and are given only where an element's atoms differ by 0.05 e or more.", "A Bader charge is not an oxidation state: in a salt it's usually smaller, and in an alloy it also counts how the atoms share the space.", "Our own script averages the atoms' charges, and gives any maximum of the density on a bond between two like atoms of a non-metal or metalloid to those atoms.", "Electrons between the atoms, as in an electride, count as an atom's unless the density has a maximum there."], "structure": {"cell": {"a": 4.051, "b": 3.946, "c": 21.627}, "sites": [["Y", "2a", 0, 0, 0], ["Y", "2a", 0, 0, 0.3349], ["Ni", "2b", 0.5, 0, 0.5566], ["Ga", "2a", 0, 0, 0.616], ["Ge", "2a", 0, 0, 0.7297], ["Ge", "2b", 0.5, 0, 0.1125], ["Ge", "2b", 0.5, 0, 0.2287], ["Ge", "2b", 0.5, 0, 0.4511], ["Ge", "2b", 0.5, 0, 0.8792]], "relaxed_in": "r²SCAN", "starting_structure": "a calculated one, made by putting other elements into a structure from the Materials Project or the Crystallography Open Database and relaxing it with the learned potential PET-OMat"}, "values": {"mean_charges_e": {"Y": 1.67, "Ni": -0.69, "Ga": 0.21, "Ge": -0.57}, "charges_of_unlike_sites_e": {"Y1": 1.7, "Y2": 1.63, "Ge1": -0.44, "Ge2": -0.24, "Ge3": -0.28, "Ge4": -0.92, "Ge5": -0.96}, "mean_basin_volumes_Å3": {"Y": 15.5, "Ni": 15.0, "Ga": 16.0, "Ge": 22.2}}, "ground_state": {"method": "r²SCAN", "program": "our DFT code", "energy_above_hull_meV_per_atom": 35, "magnetic_order": "none"}, "run_times": {"this_property": ["Our DFT code, r²SCAN single point with Bader charges (9 atoms, 560 k-points): 67 s on 4 vCPUs (AMD EPYC)."]}}